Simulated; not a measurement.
{"formula": "MgGaCrS4", "space_group": "Imma", "property": "Raman spectrum", "method": {"name": "harmonic modes at Γ, from force constants by displacements in r²SCAN, and Raman tensors by perturbation theory in PBEsol, with Placzek's formula for a powder's areas at 532 nm and 300 K, off resonance", "program": "The DFT code, with our own scripts for the modes, their symmetries and their areas", "known_error": "In our tests on 11 magnets with a gap, ten of them with a U, half of 62 measured Raman lines were met within 1.2%, and nine in ten within 3.8%."}, "notes": ["Strongest means of largest area. Widths aren't calculated, and a narrow line may stand taller.", "At third order the DFT code takes a magnet only in a GGA without a U, whose gap is usually far too narrow, and the response may then be several times too large. So the lines' areas, the permittivity and any longitudinal frequency are unsettled, and nothing that rests on them counts as a value.", "Only a few kinds of bond are examined in naming a mode's motion, so it may also stretch others.", "Scattering by magnons is left out.", "The remaining notes are on the crystal's structure and ground state.", "r²SCAN can choose the wrong magnetic order, or give one to a crystal that really has none."], "caution": "Some of these results are doubtful; see the notes after them.", "values": {"lines_allowed_by_symmetry": 15, "strongest_line_cm-1": null, "strongest_line_percent_of_area": null, "strongest_line_efficiency_1e-9_per_cm_per_sr": null, "total_efficiency_1e-9_per_cm_per_sr": null, "lines": [{"frequency_cm-1": 170, "symmetry": "B2g", "area_percent_of_strongest": null, "kinetic_energy_and_motion": "S 74%, Mg 26%"}, {"frequency_cm-1": 172, "symmetry": "B1g", "area_percent_of_strongest": null, "kinetic_energy_and_motion": "S 100%"}, {"frequency_cm-1": 176, "symmetry": "B3g", "area_percent_of_strongest": null, "kinetic_energy_and_motion": "S 61%, Mg 39%"}, {"frequency_cm-1": 177, "symmetry": "Ag", "area_percent_of_strongest": null, "kinetic_energy_and_motion": "S 61%, Mg 39%"}, {"frequency_cm-1": 195, "symmetry": "B2g", "area_percent_of_strongest": null, "kinetic_energy_and_motion": "S 75%, Mg 25%"}, {"frequency_cm-1": 220, "symmetry": "B3g", "area_percent_of_strongest": null, "kinetic_energy_and_motion": "S 94%; stretches Cr–S"}, {"frequency_cm-1": 225, "symmetry": "Ag", "area_percent_of_strongest": null, "kinetic_energy_and_motion": "S 90%"}, {"frequency_cm-1": 237, "symmetry": "B1g", "area_percent_of_strongest": null, "kinetic_energy_and_motion": "S 100%; stretches Cr–S"}, {"frequency_cm-1": 287, "symmetry": "B2g", "area_percent_of_strongest": null, "kinetic_energy_and_motion": "S 91%"}, {"frequency_cm-1": 288, "symmetry": "B3g", "area_percent_of_strongest": null, "kinetic_energy_and_motion": "S 87%; stretches Cr–S"}, {"frequency_cm-1": 289, "symmetry": "Ag", "area_percent_of_strongest": null, "kinetic_energy_and_motion": "S 90%"}, {"frequency_cm-1": 371, "symmetry": "B3g", "area_percent_of_strongest": null, "kinetic_energy_and_motion": "S 59%, Mg 41%; stretches Mg–S"}, {"frequency_cm-1": 372, "symmetry": "Ag", "area_percent_of_strongest": null, "kinetic_energy_and_motion": "S 65%, Mg 35%; stretches Mg–S"}, {"frequency_cm-1": 374, "symmetry": "B2g", "area_percent_of_strongest": null, "kinetic_energy_and_motion": "S 60%, Mg 40%; stretches Mg–S"}, {"frequency_cm-1": 389, "symmetry": "Ag", "area_percent_of_strongest": null, "kinetic_energy_and_motion": "S 94%; stretches Mg–S"}], "optical_modes_by_where_symmetry_allows_them": {"Raman": "5Ag + 2B1g + 4B2g + 4B3g", "infrared": "8B1u + 6B2u + 6B3u", "neither Raman nor infrared": "4Au"}, "mean_electronic_permittivity_in_PBEsol": null}, "structure": {"cell": {"a": 7.219, "b": 7.23, "c": 10.283}, "sites": [["Mg", "4e", 0, 0.25, 0.6262], ["Ga", "4c", 0.25, 0.25, 0.25], ["Cr", "4a", 0, 0, 0], ["S", "8h", 0, 0.0209, 0.2353], ["S", "8i", 0.2248, 0.25, 0.0103]], "relaxed_in": "r²SCAN", "starting_structure": "a calculated one from the Alexandria database"}, "ground_state": {"method": "r²SCAN", "program": "dft", "energy_above_hull_meV_per_atom": 60, "magnetic_order": "antiferromagnetic"}, "notes_on_the_results": {"notes": ["By the unsettled areas, the line of largest area, at 289 cm⁻¹ and of symmetry Ag, has an efficiency of 1279 × 10⁻⁹ per cm and steradian, and 61% of the area of all the lines. Together, they have 2096 × 10⁻⁹ per cm and steradian.", "In the vibration at 289 cm⁻¹, with the largest move of an atom taken as 0.1 Å, the first-order changes of length include −0.03 to +0.04 Å for Mg–S (2.42 to 2.43 Å long), +0.03 to +0.08 Å for Cr–S (2.42 to 2.43 Å long) and −0.06 to −0.05 Å for Ga–S (2.45 to 2.47 Å long).", "For the three strongest lines by the unsettled areas, the sites with at least 15% of the kinetic energy are: S1 (62%) and S2 (28%) in the Ag line at 289 cm⁻¹; S1 (72%) and S2 (22%) in the Ag line at 389 cm⁻¹; S2 (52%) and S1 (38%) in the Ag line at 225 cm⁻¹. An element's sites are numbered in the structure's order.", "With a least direct gap of only 1.13 eV in PBEsol, the Raman strengths are rough, and in our test a gap of 1.2 eV gave ZnO the wrong strongest line. They grow fast as a gap narrows, so any error in the gap shows in them, and a laser of 2.33 eV that is near the real gap, or above it, gives other strengths, by resonance.", "A separate calculation of its harmonic spectrum, by frozen waves, found no imaginary mode at its own wavevectors.", "The remaining notes are on the crystal's structure and ground state.", "Without a U, the gap in r²SCAN of a compound with moments on an open d shell can be several times too narrow."]}, "run_times": {"this_property": ["r²SCAN finite-difference Γ-point phonons with their ground state (28 atoms, 36 k-points, spin-polarised): 2.9 min on 16 vCPUs (AMD EPYC).", "PBEsol single point (28 atoms, 24 k-points, spin-polarised): 28 s on 4 vCPUs (Intel Xeon).", "PBEsol single point (28 atoms, 72 k-points, spin-polarised): 9 s on 16 vCPUs (Intel Xeon).", "PBEsol DFPT Raman tensors and χ⁽²⁾ with their ground state (28 atoms, 48 k-points, 384-point k-mesh for the field's response in a reduced basis, spin-polarised): 71 min on 32 vCPUs (Intel Xeon).", "PBEsol single point with band energies, 2 runs (28 atoms, 72 k-points, spin-polarised): 8 s (bands at 15 k-points) and 44 s (bands at 43 k-points) on 16 vCPUs.", "Together these used 39 vCPU-hours."]}}